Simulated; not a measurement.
{"formula": "Sr3Sn2As4", "space_group": "C2/c", "property": "electric field gradients and quadrupole couplings", "method": {"name": "r²SCAN+rVV10", "program": "dft", "known_error": "In our tests on 74 crystals, 83 quadrupole couplings of various elements lay typically 10% from the measured ones, and within 25% four times in five, though small ones can be far off."}, "notes": ["The gradients are for atoms at rest. Vzz is the tensor's principal value of largest size. A coupling is the size of eQVzz/h, for the isotope's tabulated quadrupole moment Q (Stone, IAEA, INDC(NDS)-0833, 2021). A site's number counts its element's sites in the structure's order.", "Spin–orbit coupling is left out, which can move the gradients at and beside Sn. In our tests it moved some heavy elements' by next to nothing, and Bi's in Bi₂Se₃ by over half."], "caution": "Some of these results are doubtful; see the notes after them.", "values": {"sites": {"Sr1": {"Vzz_1e21_V_per_m2": 8.86, "asymmetry": 0.3, "isotope": "87Sr", "quadrupole_coupling_size_MHz": 65.3, "highest_NQR_line_MHz": 10.8}, "Sr2": {"Vzz_1e21_V_per_m2": 3.5, "asymmetry": 0.85, "isotope": "87Sr", "quadrupole_coupling_size_MHz": 25.8, "highest_NQR_line_MHz": 4.05}, "Sn": {"Vzz_1e21_V_per_m2": 9.87, "asymmetry": 0.64}, "As1": {"Vzz_1e21_V_per_m2": 22.8, "asymmetry": 0.11, "Vzz_axis": "towards a neighbouring Sn", "isotope": "75As", "quadrupole_coupling_size_MHz": 171, "highest_NQR_line_MHz": 85.8}, "As2": {"Vzz_1e21_V_per_m2": -23.6, "asymmetry": 0.64, "Vzz_axis": "at 82° to its shortest bond (to Sn)", "isotope": "75As", "quadrupole_coupling_size_MHz": 177, "highest_NQR_line_MHz": 94.5}}}, "structure": {"cell": {"a": 15.639, "b": 8.473, "c": 8.254, "beta": 92.89}, "sites": [["Sr", "4e", 0, 0.0079, 0.25], ["Sr", "8f", 0.123, 0.4208, 0.8543], ["Sn", "8f", 0.184, 0.1362, 0.5168], ["As", "8f", 0.0386, 0.2745, 0.5055], ["As", "8f", 0.2284, 0.1014, 0.8341]], "relaxed_in": "r²SCAN+rVV10", "starting_structure": "a calculated one from the Alexandria database"}, "ground_state": {"method": "r²SCAN+rVV10", "program": "dft", "energy_above_hull_meV_per_atom": 112, "magnetic_order": "none"}, "notes_on_the_results": {"notes": ["By Löwdin's projections, As1's p orbital along the axis of Vzz holds 1.06 electrons, and the two across it 1.45 each on average; As2's p orbital along the axis of Vzz holds 1.53 electrons, and the two across it 1.14 each on average. These counts move charge from anions to cations, so they compare only between sites with like neighbours, and to about 0.03 electron. In our tests such counts followed large changes of a gradient, but not always those of about 10%.", "Where the asymmetry is near 1, Vzz's sign and axis say little.", "The remaining notes are on the crystal's structure and ground state.", "The crystal lies 112 meV per atom above another structure of this formula, one from the Materials Project in space group P2_1/c.", "In r²SCAN+rVV10, a gap as narrow as this crystal's is often half the real one, or less."]}, "run_times": {"this_property": ["r²SCAN+rVV10 single point with electric field gradients (18 atoms, 80 k-points): 25 s on 16 vCPUs (Intel Xeon).", "r²SCAN+rVV10 single point (18 atoms, 80 k-points): 12 s on 16 vCPUs (AMD EPYC).", "Together these used 9.9 vCPU-minutes."]}}